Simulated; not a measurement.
{"material": "perovskite BaZrO₃ with 1 Ge for Zr in 8 formula units, stress-free", "wanted": "its permittivity, soft modes and gap, as a capacitor's dielectric", "series": ["perovskite BaMO₃ with 1 Ge for M in 8 formula units, stress-free: M changes", "perovskite BaZrO₃ with 1 M for Zr in 8 formula units, stress-free: M changes", "perovskite AZrO₃ with 1 Ge for Zr in 8 formula units, stress-free: A changes"], "method": "Plane-wave PAW DFT in VASP 6.6.1 (a patched build, r10 and r13), at 0 K and without spin, in a neutral periodic cell, Ba₈Zr₇GeO₂₄. It has a cutoff of 600 eV, mostly the GW potentials, a correction for Pulay stress, and 8 k-points, moved a quarter of a step off Γ. The learned potential PET-MAD searched for distortions from 34 shaken starts, and PBEsol relaxed its lowest minimum. Each functional relaxed the atoms and the lattice itself, and went on downhill wherever a vibration at Γ was unstable, alone or with a strain, whose stiffness was taken from the learned potential. So only distortions with this cell's period were tried. Force constants are by central differences: along all 117 directions in PBEsol, and along the soft and polar ones (18 in r²SCAN+rVV10 and 25 in the LDA) in the others, with PBEsol's between the rest. Optical permittivities and Born charges are by perturbation theory, which VASP doesn't have for meta-GGAs. So each permittivity that is labelled r²SCAN+rVV10 has that functional's structure and forces, but PBEsol's optical part and Born charges on that structure. For fields of 1 MV/cm, the atoms are relaxed at fixed strain under the field's forces on their zero-field Born charges, with the symmetry that the field leaves. Gaps are on a finer mesh through Γ. A hybrid's is for the r²SCAN+rVV10 structure, as PBEsol's gap there plus the hybrid's change from it on a coarse mesh. The dielectric-dependent hybrid is PBE0 with its share of exact exchange set to 1 over PBEsol's mean optical permittivity there. In r²SCAN+rVV10 the force on an atom of Ge has a numerical ripple as it crosses the real-space grid. That was measured by sliding the whole crystal rigidly, at one k-point, and taken off the force constants, though some of it remains in the structure and in the values in a field. In PBEsol and the LDA the force constants and the relaxations in a field have a real-space grid twice as fine as the structure's, since the force on Zr is sensitive to it.", "definitions": "Permittivities are relative and at fixed strain, for one domain with classical ions at 0 K, and have no part from moving walls, hopping defects or carriers. a, b and c are the conventional axes of the ideal perovskite structure, as this cell deforms them. Where it shears them, values along a, b and c are along the three perpendicular directions that lie nearest to them. A mean is a third of the trace. A numerical range is for every force constant being 0.1 eV/Å² stiffer or softer, and a permittivity is given as over a value where a direction that carries a dipole is too flat to resolve. The permittivity between two fields is the change in electric displacement over the change in field, each applied to the relaxed cell. An axis's soft mode is the lowest transverse vibration that gives at least a tenth of the ions' permittivity along it, or else the one that gives most. Where several give about a tenth, a slight change in the forces can change which that is. A negative frequency is an imaginary one. A polar distortion is one that allows a polarisation which the ions on their ideal sites wouldn't, and may be only a dopant's off-centring. Shifts are from the nearest ideal sites, less the anions' mean shift. Their polarisation has no part from the electrons, and includes that of the atoms that move around a dopant or vacancy, which isn't ferroelectricity. Space groups hold within 0.012 Å, and coordinations are Hoppe's effective ones. A cell's framework is the bonds of the cations on Zr's sites, up to 1.3 times each one's mean length. The cell counts as its phase while it keeps most of the ideal framework's bonds, gains few others, and keeps roughly its shape, so it may be tilted, distorted, or rebuilt around a dopant.", "known_errors": ["Against measurements, where the first method is judged by marks that were set beforehand. In these checks alone, a cell with any polar distortion counts as having a 1/ε of 0, since none of the measured crystals is ferroelectric.", "1/ε of zirconates, hafnates, scandates and like perovskites at room temperature, in r²SCAN+rVV10, PBEsol and the LDA: 22 values are off by a mean 10%, 13% and 11%, or with signs −2.5%, −8% and −2.3% (mark 20%). That passes.", "1/ε between undoped oxides or their axes, in r²SCAN+rVV10, PBEsol and the LDA: 20 changes are off by 23%, 24% and 26% of their mean size (mark 50%); the sign is right in 20, 20 and 20 of 20 (mark 80%). That passes. Scored again afterwards, with each polar cell's own permittivity: 20 changes are off by 24%, 26% and 26% of their mean size; the sign is right in 20, 19 and 20 of 20.", "1/ε with doping or alloying, in rutile, perovskites and MgO, where Al in rutile has only a sign, in r²SCAN+rVV10, PBEsol and the LDA: 7 changes are off by 132%, 122% and 136% of their mean size (mark 50%); the sign is right in 8, 5 and 7 of 10 (mark 80%). That misses. Scored again afterwards, with each polar cell's own permittivity: 7 changes are off by 62%, 72% and 63% of their mean size; the sign is right in 8, 6 and 7 of 10.", "The permittivity in a field has no check against measurements for such oxides.", "Undoped oxides' soft modes at room temperature, in r²SCAN+rVV10, PBEsol and the LDA: 11 values are off by a mean 17%, 27% and 15%, or with signs −14%, −27% and −9% (mark 15%). That misses.", "Undoped oxides' lattice constants at room temperature, in r²SCAN+rVV10, PBEsol and the LDA: 12 values are off by a mean 0.2%, 0.3% and 1.2%, or with signs −0.2%, −0.3% and −1.2% (mark 0.5%). That passes.", "Undoped oxides' optical permittivity, which for the first method is PBEsol's on its structure, in r²SCAN+rVV10, PBEsol and the LDA: 7 values are off by a mean 15%, 16% and 15%, or with signs 15%, 16% and 15% (mark 10%). That misses.", "Undoped oxides' gaps, mostly optical ones, in HSE06, the dielectric-dependent hybrid, r²SCAN+rVV10, PBEsol and the LDA: 18 values are off by a mean 8%, 6%, 29%, 42% and 40%, or with signs −2.6%, 3.0%, −29%, −42% and −40% (mark 10%); 11 changes are off by 38%, 20%, 38%, 48% and 43% of their mean size (mark 50%); the sign is right in 10, 11, 10, 9 and 10 of 11 (mark 80%). That passes.", "A ferroelectric cell's permittivity is that of one frozen domain. So a dopant or strain that makes it more polar can lower it here, and yet raise it at room temperature, by bringing the Curie point nearer. No such permittivity has a check against measurements.", "A finer k-mesh moved a soft mode's force constant by up to 0.1 eV/Å² in rutile, anatase and SrTiO₃, which is about 3% of a permittivity of 100, and 30% of one of 1,000. Equivalent axes can differ by as much. Four cases were repeated whole on finer meshes, which moved their gaps by under 1%.", "In the first 63 repeats in Quantum ESPRESSO, with other potentials, PBEsol's 1/ε differed by a median 3%. Soft crystals differed more: KTaO₃'s permittivity was about 330 here and 2,500 there, and BaO's 109 and 75.", "A doped cell is one arrangement, and not an average over them. So the arrangement, and the cell's shape, can decide the sign of a change, and of a trend with the share.", "The learned potential slightly favours polar forms. Of the first 135 cells that were searched again from another seed, two ended lower, by 1 and 4 meV per formula unit. "], "doubts": ["Some of these results are doubtful; see the notes after them."], "static_permittivity_along_a_b_c": {"r²SCAN+rVV10": [48.3, 48.3, 48.3], "PBEsol": [54.5, 54.2, 54.2], "LDA": [46.9, 46.7, 46.7]}, "mean_static_permittivity": {"r²SCAN+rVV10": 48.3, "PBEsol": 54.3, "LDA": 46.8}, "principal_static_permittivities": {"r²SCAN+rVV10": [48.3, 48.3, 48.3], "PBEsol": [52.0, 54.5, 56.4], "LDA": [44.2, 46.9, 49.2]}, "optical_permittivity_along_a_b_c": {"PBEsol on the r²SCAN+rVV10 structure": [4.94, 4.94, 4.94], "PBEsol": [4.93, 4.95, 4.95], "LDA": [4.91, 4.93, 4.93]}, "along a (the most polarisable axis in PBEsol)": {"static_permittivity's_numerical_range": {"r²SCAN+rVV10": [46.7, 50.0], "PBEsol": [52.4, 56.8], "LDA": [45.3, 48.6]}, "permittivity_between_fields_of_±1_MV_per_cm": {"r²SCAN+rVV10": 47.2, "PBEsol": 53.6, "LDA": 46.5}, "polarisation_gained_in_each_field_uC_per_cm2": {"r²SCAN+rVV10": [4.09, 4.09], "PBEsol": [4.65, 4.65], "LDA": [4.03, 4.03]}, "energy_stored_in_each_field_J_per_cm3": {"r²SCAN+rVV10": [2.03, 2.03], "PBEsol": [2.3, 2.3], "LDA": [2.0, 2.0]}}, "soft_mode_along_a_b_c_per_cm": {"r²SCAN+rVV10": [117, 117, 117], "PBEsol": [111, 109, 109], "LDA": [118, 116, 116]}, "its_share_of_the_ions'_permittivity": {"r²SCAN+rVV10": [0.36, 0.36, 0.36], "PBEsol": [0.41, 0.22, 0.22], "LDA": [0.31, 0.17, 0.17]}, "the_cell's_lowest_and_highest_optical_vibration_per_cm": {"PBEsol": [-10, 807]}, "gap_eV": {"r²SCAN+rVV10": 3.81, "PBEsol": 3.31, "LDA": 3.34, "HSE06": 4.84, "dielectric-dependent hybrid": 5.16}, "dielectric-dependent_hybrid's_share_of_exact_exchange": 0.203, "space_group": {"r²SCAN+rVV10": "Pm-3m", "PBEsol": "C2/m", "LDA": "C2/m"}, "a_b_c_A": {"r²SCAN+rVV10": [4.16, 4.16, 4.16], "PBEsol": [4.14, 4.148, 4.148], "LDA": [4.105, 4.117, 4.117]}, "angles_deg": {"r²SCAN+rVV10": [90.0, 90.0, 90.0], "PBEsol": [90.1, 90.0, 90.0], "LDA": [90.1, 90.0, 90.0]}, "volume_per_formula_unit_A3": {"r²SCAN+rVV10": 71.98, "PBEsol": 71.24, "LDA": 69.57}, "mean_polar_shift_of_Zr_along_a_b_c_A": {"r²SCAN+rVV10": [0.0, 0.0, 0.0], "PBEsol": [0.0, 0.0, 0.0], "LDA": [0.0, 0.0, 0.0]}, "mean_angle_at_the_anions_that_join_octahedra_deg": {"r²SCAN+rVV10": 180.0, "PBEsol": 173.7, "LDA": 172.5}, "what_explains_them_in_r²SCAN+rVV10": {"by_element": {"Ba": {"mean_bond_A": 2.94, "shortest_bond_A": 2.904, "coordination": 12.0, "largest_shift_A": 0.05, "mean_PBEsol_born_charge_along_a_b_c_e": [2.75, 2.75, 2.75]}, "Zr": {"mean_bond_A": 2.091, "shortest_bond_A": 2.069, "coordination": 5.9, "largest_shift_A": 0.0, "mean_PBEsol_born_charge_along_a_b_c_e": [6.08, 6.08, 6.08]}, "Ge": {"mean_bond_A": 1.979, "shortest_bond_A": 1.979, "coordination": 6.0, "largest_shift_A": 0.0, "mean_PBEsol_born_charge_along_a_b_c_e": [4.88, 4.88, 4.88]}, "O": {"largest_shift_A": 0.1, "mean_PBEsol_born_charge_along_a_b_c_e": [-2.89, -2.89, -2.89]}}, "framework's_bonds": {"ideal": 48, "lost": 0, "new": 0}, "valence_edge": {"over_the_mean_potential_at_the_oxygen_cores_eV": 121.78, "elements'_shares": {"O": 0.99}}, "conduction_edge": {"over_the_mean_potential_at_the_oxygen_cores_eV": 125.59, "elements'_shares": {"Zr": 0.88, "Ba": 0.06, "O": 0.05}}}, "changes": {"from": "perovskite BaZrO₃, stress-free", "1000 over the mean static permittivity": {"r²SCAN+rVV10": 0.1, "PBEsol": 0.4, "LDA": 0.9, "methods_agree_on_the_sign": "too close to tell"}, "the permittivity between fields of ±1 MV/cm along the most polarisable axis": {"r²SCAN+rVV10": -1.2, "PBEsol": -2.6, "LDA": -3.3, "methods_agree_on_the_sign": "too close to tell"}, "the gap, in eV": {"r²SCAN+rVV10": 0.07, "PBEsol": 0.06, "LDA": 0.06, "HSE06": 0.09, "dielectric-dependent hybrid": 0.09, "methods_agree_on_the_sign": "yes"}}, "r²SCAN+rVV10_structure": {"cell_A": [[8.319, 0.0, 0.0], [0.0, 8.319, 0.0], [0.0, 0.0, 8.319]], "fractional_positions": {"Ba": "0.0033 0.0033 0.9967; 0.0033 0.0033 0.5033; 0.0033 0.4967 0.9967; 0.0033 0.4967 0.5033; 0.4967 0.0033 0.9967; 0.4967 0.0033 0.5033; 0.4967 0.4967 0.9967; 0.4967 0.4967 0.5033", "Zr": "0.2500 0.2500 0.2500; 0.2500 0.7500 0.2500; 0.2500 0.7500 0.7500; 0.7500 0.2500 0.2500; 0.7500 0.2500 0.7500; 0.7500 0.7500 0.2500; 0.7500 0.7500 0.7500", "Ge": "0.2500 0.2500 0.7500", "O": "0.2500 0.2500 0.9878; 0.0013 0.2500 0.2500; 0.2500 0.0013 0.2500; 0.2500 0.2500 0.5122; 0.0122 0.2500 0.7500; 0.2500 0.0122 0.7500; 0.2500 0.7500 0.9987; 0.0008 0.7500 0.2500; 0.2500 0.4987 0.2500; 0.2500 0.7500 0.5013; 0.0013 0.7500 0.7500; 0.2500 0.4878 0.7500; 0.7500 0.2500 0.9987; 0.4987 0.2500 0.2500; 0.7500 0.0008 0.2500; 0.7500 0.2500 0.5013; 0.4878 0.2500 0.7500; 0.7500 0.0013 0.7500; 0.7500 0.7500 0.9992; 0.4992 0.7500 0.2500; 0.7500 0.4992 0.2500; 0.7500 0.7500 0.5008; 0.4987 0.7500 0.7500; 0.7500 0.4987 0.7500"}}, "notes_on_the_results": {"doubts": ["In r²SCAN+rVV10, PBEsol and the LDA a vibration is so flat that the space group, and the directions of any tilts or polarisation, aren't settled."]}, "run_times": ["a search with the learned potential PET-MAD (40 atoms): 189 s on 16 vCPUs (AMD EPYC).", "PBEsol relaxation in VASP, 2 runs (40 atoms): 458 to 584 s each on 32 vCPUs (AMD EPYC).", "PBEsol forces on displaced atoms in VASP, 10 runs (40 atoms): 1,201 to 3,280 s each on 32 vCPUs (AMD EPYC, Intel Xeon).", "r²SCAN+rVV10 relaxation in VASP, 3 runs (40 atoms): 1,589 to 2,112 s each on 32 vCPUs (AMD EPYC, Intel Xeon).", "PBEsol permittivity and Born charges by perturbation theory in VASP, 2 runs (40 atoms): 1,457 to 2,931 s each on 32 vCPUs (AMD EPYC, Intel Xeon).", "r²SCAN+rVV10 forces on displaced atoms in VASP (40 atoms): 1,532 s on 32 vCPUs (AMD EPYC).", "r²SCAN+rVV10 forces on a crystal that slides across the grid in VASP (40 atoms): 443 s on 16 vCPUs (AMD EPYC).", "LDA relaxation in VASP (40 atoms): 429 s on 32 vCPUs (AMD EPYC).", "LDA forces on displaced atoms in VASP, 5 runs (40 atoms): 455 to 1,560 s each on 32 vCPUs (AMD EPYC, Intel Xeon).", "r²SCAN+rVV10 relaxation under constant forces in VASP (40 atoms): 1,429 s on 32 vCPUs (Intel Xeon).", "r²SCAN+rVV10 levels on a fine mesh in VASP (40 atoms): 1,025 s on 32 vCPUs (AMD EPYC).", "PBEsol relaxation under constant forces in VASP (40 atoms): 672 s on 32 vCPUs (AMD EPYC).", "PBEsol levels on a fine mesh in VASP, 2 runs (40 atoms): 501 to 665 s each on 32 vCPUs (AMD EPYC).", "LDA permittivity and Born charges by perturbation theory in VASP (40 atoms): 2,008 s on 32 vCPUs (AMD EPYC).", "LDA relaxation under constant forces in VASP (40 atoms): 674 s on 32 vCPUs (AMD EPYC).", "LDA levels on a fine mesh in VASP (40 atoms): 381 s on 32 vCPUs (Intel Xeon).", "HSE06 single point in VASP (40 atoms): 886 s on 32 vCPUs (Intel Xeon).", "dielectric-dependent hybrid single point in VASP (40 atoms): 1,194 s on 32 vCPUs (AMD EPYC)."]}